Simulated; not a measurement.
{"film": "RhAl", "face": "RhAl(110)", "precursor": "[RhCl(PF3)2]2", "co_reactants": ["Al(CH3)3", "H2"], "about": "A calculated cycle of thermal atomic layer deposition (ALD), in growth on one face of the film itself, so it says nothing of nucleation on another material. Its values are calculated, and use a measurement only where they say so. The precursor and the process may never have been tried, and volatility wasn't calculated. * marks an adsorbed species, (g) a gas and (s) a solid. Formulas show which atoms are joined, and no multiple bonds.", "caveat": "In rev-vdW-DF2's tests of this slab with Cl, CO and an adatom, a finer k-mesh than the energies' moved an energy of adsorption by up to 0.04 eV (2.3%), a wider cell (where the site was the same) by 0.009 eV (0.5%), and more held layers by 0.06 eV (3.7%), where the percentages are of those energies' mean size.", "series": ["Thermal ALD on RhAl(110) with Al(CH3)3 and then H2, in which the metal's precursor changes", "Thermal ALD on RhAl(110) from [RhCl(PF3)2]2, in which the co-reactant changes", "Thermal ALD from [RhCl(PF3)2]2 and Al(CH3)3 and then H2, in which the film or its face changes"], "conditions": "[RhCl(PF3)2]2 at 10 Pa for 2 s, then Al(CH3)3 at 100 Pa for 10 s, then H2 at 100 Pa for 10 s, each followed by 5 s in vacuum. Single RhCl(PF3)2 units are in equilibrium with larger molecules, which are taken to land as such units with no barrier. Single Al(CH3)3 units are in equilibrium with larger molecules, which are taken to land as such units with no barrier.", "method": {"slab": "The slab was cut from the crystal at rev-vdW-DF2's lattice (a = 2.990 Å), and is 6.4 Å thick, with its lowest 50% of atoms held and Al and Rh outermost. In rev-vdW-DF2 it had the lowest surface energy of 8 endings of 5 low-index faces that aren't polar, each in its smallest cell, at chemical potentials midway between those of the film's equilibria with its two neighbouring solids.", "dft": "Plane-wave PAW DFT in our DFT code. Each adsorbed fragment and each step was calculated alone on a slab about 11 to 14 Å wide. Learned potentials proposed poses and paths, and rev-vdW-DF2 gave the structures and the adsorbates' harmonic vibrations. r²SCAN+rVV10, optB88-vdW and RPBE are single points on those. optB88-vdW is close kin to rev-vdW-DF2, so their agreement shows little. RPBE has no dispersion, and can leave a molecule unbound on those structures, which acts as a false barrier to its landing, so its kinetics means little for bulky precursors.", "network": "The steps were listed by rule: the loss of each ligand, the scissions of small fragments, chosen transfers of H and of ligands, and the ways to volatile products. A step outside that list may be faster. A metal complex or silane that any of our cycles doses is taken only in the pose in which it lands, even where a step makes it on the face. Some have a form that is lower by 0.2 to about 2 eV, so such a step can be far too slow. No step here joins C* to C2*, which can matter. The co-reactant by itself runs on all this cycle's steps, which depend on the precursor's ligands, so its own deposit, and whether growth counts as self-limited, can differ greatly between cycles on one face.", "rates": "Harmonic transition-state theory, on the adsorbates' own modes less a saddle's lowest, with those under 50 cm⁻¹ raised to that, and ideal gases with their full entropy. There's no tunnelling, and equivalent paths count once. Diffusion and a molecule's landing in its adsorbed state are assumed to have no barrier. An atom joins or leaves a solid, with no barrier, as a bare adatom. On a flat face a lone one usually lies well above the solid, so the last ligand may leave more easily at a real step or island. A metal atom can also do so with one of the face's O, as at a kink, and in a further run with one halogen. Either can give etching, which may or may not be real. Where DFT's layers of a compound film's own elements, or of Al or Zn, gather into islands, atoms also pass straight between those and the solids, which can speed etching as well as growth, though a step's values are a lone adatom's. Other atoms first have to leave theirs.", "simulation": "Our own mean-field rate equations, with 15 sites a nm² and nothing fitted to measurements, ran from the clean face for up to 100 cycles. Residues can go on building up for thousands, so even a growth that isn't marked as still changing may later fall, or stop. By-products never return, one with a metal, Si or B but no C or H leaves no faster than its vapour pressure in that functional allows (where it isn't also a reactant, and the calculated solids and 100 Pa of O2 can make it up; RPBE's is often many powers of ten above the others', and can give false etching), and the face keeps its structure. In a cycle, residues stay on top and block the face, and a solid that their chemical potentials favour is only noted. The precursor was also run by itself, on the steps that all its cycles on this face share, and once more with its metal's carbides, nitrides, oxides and phosphides free to grow and one atomic layer of the film within reach. Any carbon of its own can also become graphite, with no barrier, in a third such run, and in no other. In those three its own O, and its N except on a nitride, are crowded as its other fragments are. No other solid has a surface of its own, so the model can miss the growth of an oxide that ends a real window. The cycles ended sooner only where they repeated exactly, or were very slow to integrate. Any others are marked as still changing if their deposit varied by over 5% plus 0.005 atoms a nm² in the last 30, unless they swing. A swing's mean can depend on the time steps. The metal and each calculated compound of the film's two elements can grow, with no barrier to nucleation or to mixing, though a bare metal atom reaches a compound only through its pure solid, and one atomic layer of the earlier film can react in each cycle, or in the whole of a reactant's run by itself. Many windows rest on that depth. Bare foreign adatoms that are under 1e-20 a site name no solid, unless the face also holds islands of them, or bare carbon chains. A gas whose solids weren't calculated is assumed to have another halide's vapour pressure: RhCl3 takes RhI3's. In rev-vdW-DF2 at 300 °C, 37 pairs of one metal's like chlorides, bromides and iodides, of which at least one was under 100 Pa, differed by a mean 0.8 powers of ten (6% of the free energy of vaporisation), and Mo's and Rh's fluorides by up to 4.", "crowding": "A fragment's binding weakens as in DFT's layers of it, or of one with the same two or more atoms other than H, and steeply beyond the densest, which a small cell can make too sharp for a large ligand. Any other, and NH3, is raised by the layer's spreading pressure times its van der Waals footprint, and if it's volatile by at most its binding. Any attraction in DFT's layers is left out, unless single atoms gather into islands. A gas with a calculated vapour pressure counts as volatile above 1e-4 Pa, a sharp switch that can itself start or stop the growth. Only this cycle's own layers lend their curves, so another cycle on this face may crowd the same fragment differently. A molecule that may lie on top of the layer takes almost no room, so one that evaporates slowly can pile up past a layer. A metal complex's saddle is raised as its reactants are, and any other by the mean of its two sides. There are no hydrogen bonds between unlike species, so NH3 and H2O are hindered too much. In 5678 of our rev-vdW-DF2 calculations of a fragment or a saddle in a layer of another, made after this rule was chosen, the mean rise was 0.52 eV, and 0.80 eV by this rule, whose mean error was 0.50 eV (77% of the rises' mean size). 40% of those layers were of O, CO, Cl or F, and 75% on pure metals. A full layer can jam, since a step's products need their whole size in it, which can give a false lack of growth. Growth can be very sensitive to those sizes: making one residue 7% smaller cut one cycle's a hundredfold, and giving fragments that differ only in H their own sizes, in place of one, moved some onsets by over 200 K, in several functionals alike. The model also assumes that H crowds only H, that bare metal atoms crowd only each other, that a co-reactant's own O, N, halogen, Si, B, Al or Zn species crowd only each other (but for O beside a halide or oxide precursor), and that all the rest crowd each other. In DFT's layers those groups do crowd each other. The assumption stands in for a real layer's defects and for reactions on top of it, so the groups' amounts can add up to more than a real face holds. One further run has a single group."}, "checks_against_measurements": ["This model missed our pass mark against published processes (70% of each outcome right, and temperatures within 50 K, better than guessing their median and 75% in order). So did an earlier version, whose cases guided its changes. It ran at its own doses, on flat faces, and is fitted to no case, but wasn't built blind to any. Growth counted, self-limited or not, at any temperature that the paper tried, unless one foreign solid stayed favoured. The figures are rev-vdW-DF2's. Its new cases are too few for a pass. Of 6 processes that grew the metal, it grew it in 3, but all of those are just old cases with one more dose. In 6 that grew an oxide or a nitride, it grew no metal, but nothing else either. For 7 precursors, its temperatures of decomposition were a mean 219 K from the published ones (42% of the absolute temperature; +162 K with its sign), or 120 K (23%; +40 K) if their carbon can become graphite, against 85 K for guessing their median. Many of the published ones are only upper bounds, and one is disputed. On the old cases, which are no test of the changes, it grew the metal in 19 of the 24 that did (RPBE in 4, and rev-vdW-DF2 in 2 if every adsorbate crowds every other), and wrongly in 3 of the 11 that didn't. It was off by 78 K (16%; +58 K) in 18 lowest reported temperatures of growth, against 47 K for guessing, and by 267 K (50%; +255 K) in 8 of decomposition, or 126 K (24%; +37 K) with graphite, against 86 K. Temperatures outside 50 to 650 °C count as those ends, and without graphite 9 of the 15 precursors didn't decompose below 650 °C. Most of the processes that grew the metal burn the ligands of Ru, Rh or Ir, and none confirms the model's growth from a chloride, or of a silicide or an aluminide.", "Against the tabulated enthalpies of 26 whole reactions of 12 precursors (halides, carbonyls and RuO₄), for each molecule of precursor, the mean absolute error was 1.57 eV (47% of the mean size) in rev-vdW-DF2, 1.59 (47%) in r²SCAN+rVV10, 1.94 (57%) in optB88-vdW and 1.76 (52%) in RPBE. Every one was too far uphill in every method, so the methods' spread doesn't show this error. VASP repeated three of them in all but RPBE, and was a further 0.05 to 0.36 eV uphill (2% to 13% of the error). In rev-vdW-DF2, 93 differences between them of over 0.3 eV (5.1 on average) were 15% off, and 95% had the right sign. So rev-vdW-DF2 missed our pass mark (0.5 eV and 15%). For 3 that burn two precursors' ligands, the mean absolute error was 5.53 eV (8.9% of the mean size) in rev-vdW-DF2, 4.46 (7.1%) in r²SCAN+rVV10, 5.67 (9.1%) in optB88-vdW and 4.88 (7.8%) in RPBE. So rev-vdW-DF2 missed our pass mark (the same).", "Against 15 barriers of small molecules on Ru, Rh, Ir and NiAl, derived from measurements (three are those of functionals that match molecular beams, one of them RPBE), the mean absolute error was 0.41 eV (46% of the mean size) in rev-vdW-DF2, 0.50 (55%) in r²SCAN+rVV10, 0.35 (39%) in optB88-vdW and 0.16 (18%) in RPBE. On average rev-vdW-DF2 put the 7 from the gas 0.56 eV (77%) too low, the 5 splittings on the surface 0.29 eV (31%) too low and the 3 recombinations 0.28 eV (22%) too high. In rev-vdW-DF2, 29 differences between them of over 0.2 eV (0.87 on average) were 58% off, and 86% had the right sign. So rev-vdW-DF2 missed our pass mark (0.2 eV and 25%, with differences under 50% off and 85% right in sign). RPBE met it. Trends between faces are barely tested. No measured case had a halogen, a precursor or a large ligand, or was on Mo or a silicide.", "Against 9 binding energies of H, O and small molecules on Ru, Rh and Ir, derived from measurements, the mean absolute error was 0.33 eV (29% of the mean size) in rev-vdW-DF2, 0.49 (43%) in r²SCAN+rVV10, 0.33 (29%) in optB88-vdW and 0.29 (25%) in RPBE. In rev-vdW-DF2, all of them were too strong. RPBE's error is mostly that of NH₃ and two alkanes, which it binds too weakly or not at all. In rev-vdW-DF2, 7 differences between them of over 0.2 eV (0.61 on average) were 25% off, and 100% had the right sign. So rev-vdW-DF2 missed our pass mark (0.2 eV and 25%, with differences under 50% off and 85% right in sign). Trends between faces are barely tested. No measured case had a halogen, a precursor or a large ligand, or was on Mo or a compound."], "this_network": {"fragments": 70, "steps": {"with a saddle": 90, "with no saddle on their lowest proposed path": 4, "with an estimated top": 8, "dropped, since a fragment of theirs falls apart by itself": 2}, "layers": 15}, "how_steps_are_given": "Each functional's list is the reaction energy and the barrier (electronic, in eV), and log10 of the rate constant per second at 200, 300 and 400 °C. All are for the bare face, and count from reactants that lie apart, so crowding changes them. A rate is the constant times each reactant's coverage, and a landing's is for one site at its dose's pressure. The bonds and the prefactor are rev-vdW-DF2's, and the prefactor goes with the electronic barrier at 300 °C. The lists of fastest steps rank only scissions, chosen transfers and desorption, and not additions or most other reverse steps, which may be faster.", "cycle": {"simulation": "rev-vdW-DF2's at 275 °C", "outcome": "growth; the deposit rises steeply with a longer dose of Al(CH3)3, to several layers", "its mean cycle's balance for each Rh atom, to two figures, without traces but with side reactions, which an endless supply of gas can make huge": "0.34 [RhCl(PF3)2]2(g) + 0.33 RhCl(PF3)2(g) + 1.4 Al(CH3)3(g) → 0.91 RhAl(s) + 0.095 Rh(s) + 0.16 Al(CH3)2Cl(g) + 0.28 AlCl3(g) + 2 PF3(g) + 0.17 C2H4(g) + 1.2 C2H2(g) + 2 H2(g) + CH4(g)", "route": "One closed route along that cycle's net flows, for one unit of RhAl. Others run beside it, so its net reaction needn't be the balance. On balance this route takes up no H2.", "net": {"reaction": "1/2 [RhCl(PF3)2]2(g) + 4/3 Al(CH3)3(g) → RhAl(s) + 1/3 AlCl3(g) + 2 PF3(g) + 2/3 C2H2(g) + 8/3 CH4(g)", "electronic energy, and free energy at 200, 300 and 400 °C with each gas at 1 bar, in eV": {"rev-vdW-DF2": [-1.76, -4.17, -4.64, -5.09], "r²SCAN+rVV10": [-1.36, -3.77, -4.23, -4.68], "optB88-vdW": [-1.59, -4.0, -4.46, -4.92], "RPBE": [-1.97, -4.38, -4.84, -5.29]}, "agreement": "The functionals agree on the sign at 300 °C, where they differ by up to 0.61 eV, or 13% of its mean size.", "by_other_methods": {"about": "Enthalpy at 298 K, partly from measurement. The gases and the solid's free atoms are in each method, in Gaussians, with rev-vdW-DF2's vibrations. The atoms condense by their elements' measured enthalpies of sublimation (CRC Handbook, 2000), and a compound forms from its elements in rev-vdW-DF2. It has no spin–orbit coupling, whose lowering of a heavy atom would put deposition further downhill. No rate or simulation uses it. Against the tabulated enthalpies of 12 reductions of gaseous halides and oxides by H₂, the mean absolute error was 0.46 eV (20% of the mean size) in ωB97M-V, 0.55 (23%) in ωB97M(2) and 0.35 (15%) in CCSD(T). So ωB97M-V missed our pass mark (0.5 eV and 15%). On the 26 reactions by which the slabs' methods were checked, the mean absolute error was 0.72 eV (21% of the mean size) in ωB97M-V, 0.85 (25%) in ωB97M(2) and 0.32 (9.4%) in CCSD(T). On the 3 that burn ligands, the mean absolute error was 1.68 eV (2.7% of the mean size) in ωB97M-V, 1.68 (2.7%) in ωB97M(2) and 0.32 (2.1%) in CCSD(T) (on the 1 that gave a value). No scored case had Rh or Ir.", "enthalpy_at_25_°C_eV": {"ωB97M-V": -2.01, "ωB97M(2)": -1.58}}}, "doses": [{"dose": "[RhCl(PF3)2]2", "sum": "1/3 RhAl(s) + 1/2 [RhCl(PF3)2]2(g) → 4/3 Rh(s) + 1/3 AlCl3(g) + 2 PF3(g)", "steps": [{"step": "[RhCl(PF3)2]2(g) → 2 RhCl(PF3)2*", "times": "1/2", "rev-vdW-DF2": [-3.81, 0.0, 3.5, 3.5, 3.4], "r²SCAN+rVV10": [-4.15, 0.0, 3.5, 3.5, 3.4], "optB88-vdW": [-3.89, 0.0, 3.5, 3.5, 3.4], "RPBE": [-1.47, 0.0, 3.5, 2.3, 0.3]}, {"step": "RhCl(PF3)2* → Rh(PF3)2* + Cl*", "note": "Its lowest proposed path had no saddle. Any further barrier is the height of a pose on that path over the lowest one.", "rev-vdW-DF2": [-0.86, 0.0, 13.0, 13.1, 13.1], "r²SCAN+rVV10": [-0.91, 0.0, 13.0, 13.1, 13.1], "optB88-vdW": [-0.85, 0.0, 13.0, 13.1, 13.1], "RPBE": [-0.85, 0.0, 13.0, 13.1, 13.1], "log10_prefactor": 13.1}, {"step": "Rh(PF3)2* → Rh(PF3)* + PF3*", "rev-vdW-DF2": [0.05, 0.62, 6.0, 7.1, 7.9], "r²SCAN+rVV10": [-0.02, 0.59, 6.3, 7.3, 8.1], "optB88-vdW": [0.08, 0.68, 5.3, 6.6, 7.4], "RPBE": [-0.01, 0.83, 3.8, 5.3, 6.3], "bonds_at_the_saddle": "Rh–P 2.85 Å", "log10_prefactor": 12.5}, {"step": "Rh(PF3)* + Cl* → RhCl(PF3)*", "rev-vdW-DF2": [-0.16, 0.19, 10.4, 10.7, 11.0], "r²SCAN+rVV10": [-0.15, 9.8, 10.2, 10.6], "optB88-vdW": [-0.15, 0.17, 10.6, 10.9, 11.1], "RPBE": [-0.12, 0.19, 10.4, 10.8, 11.0], "bonds_at_the_saddle": "Rh–Cl 4.33 Å", "log10_prefactor": 12.4}, {"step": "RhCl(PF3)* → RhCl* + PF3*", "rev-vdW-DF2": [0.29, 0.82, 3.9, 5.4, 6.5], "r²SCAN+rVV10": [0.24, 0.8, 4.1, 5.6, 6.7], "optB88-vdW": [0.31, 0.81, 4.1, 5.5, 6.6], "RPBE": [0.27, 0.78, 4.4, 5.8, 6.8], "bonds_at_the_saddle": "Rh–P 3.08 Å", "log10_prefactor": 12.6}, {"step": "PF3* → PF3(g)", "times": "2", "rev-vdW-DF2": [1.74, 1.74, -1.0, 2.0, 4.1], "r²SCAN+rVV10": [2.14, 2.14, -5.3, -1.6, 1.1], "optB88-vdW": [1.7, 1.7, -0.6, 2.3, 4.4], "RPBE": [1.19, 1.19, 4.8, 6.8, 8.2], "log10_prefactor": 17.3}, {"step": "RhCl* → Rh* + Cl*", "rev-vdW-DF2": [-0.08, 0.11, 11.4, 11.6, 11.8], "r²SCAN+rVV10": [-0.1, 0.11, 11.5, 11.7, 11.8], "optB88-vdW": [-0.09, 0.1, 11.5, 11.7, 11.8], "RPBE": [-0.07, 0.12, 11.4, 11.6, 11.7], "bonds_at_the_saddle": "Rh–Cl 2.81 Å", "log10_prefactor": 12.6}, {"step": "Rh* → Rh(s)", "reaction_energy_eV": {"rev-vdW-DF2": -1.04, "r²SCAN+rVV10": -1.07, "optB88-vdW": -0.93, "RPBE": -0.76}}, {"step": "RhAl(s) → Rh(s) + Al*", "times": "1/3", "reaction_energy_eV": {"rev-vdW-DF2": 1.54, "r²SCAN+rVV10": 1.76, "optB88-vdW": 1.51, "RPBE": 1.76}}, {"step": "Al* + Cl* → AlCl*", "times": "1/3", "rev-vdW-DF2": [-0.78, 0.17, 11.1, 11.4, 11.6], "r²SCAN+rVV10": [-0.82, 0.23, 10.4, 10.8, 11.1], "optB88-vdW": [-0.82, 0.14, 11.3, 11.6, 11.8], "RPBE": [-1.17, 0.11, 11.7, 11.9, 12.0], "bonds_at_the_saddle": "Al–Cl 2.81 Å", "log10_prefactor": 12.9}, {"step": "AlCl* + Cl* → AlCl2*", "times": "1/3", "rev-vdW-DF2": [0.09, 0.22, 10.5, 10.9, 11.2], "r²SCAN+rVV10": [0.19, 0.27, 9.9, 10.4, 10.8], "optB88-vdW": [0.02, 0.18, 10.9, 11.2, 11.4], "RPBE": [-0.03, 0.18, 10.9, 11.2, 11.5], "bonds_at_the_saddle": "Al–Cl 2.70 Å", "log10_prefactor": 12.8}, {"step": "AlCl2* + Cl* → AlCl3*, with no saddle by assumption", "times": "1/3", "note": "Many starts of AlCl3* fell apart as they relaxed on the learned potential PET-MAD, so the simulation lets it split and rejoin with no saddle, beside any path that has one. DFT didn't test that.", "reaction_energy_eV": {"rev-vdW-DF2": 0.16, "r²SCAN+rVV10": 0.18, "optB88-vdW": 0.12, "RPBE": 0.13}}, {"step": "AlCl3* → AlCl3(g)", "times": "1/3", "rev-vdW-DF2": [1.94, 1.94, -3.5, -0.1, 2.3], "r²SCAN+rVV10": [2.15, 2.15, -5.7, -1.9, 0.7], "optB88-vdW": [1.94, 1.94, -3.5, -0.1, 2.2], "RPBE": [0.94, 0.94, 7.1, 8.6, 9.7], "log10_prefactor": 16.9}]}, {"dose": "Al(CH3)3", "sum": "4/3 Rh(s) + 4/3 Al(CH3)3(g) → 4/3 RhAl(s) + 2/3 C2H2(g) + 8/3 CH4(g)", "steps": [{"step": "Al(CH3)3(g) → Al(CH3)3*", "times": "4/3", "rev-vdW-DF2": [-1.47, 0.0, 5.0, 4.9, 4.9], "r²SCAN+rVV10": [-1.67, 0.0, 5.0, 4.9, 4.9], "optB88-vdW": [-1.43, 0.0, 5.0, 4.9, 4.9], "RPBE": [-0.42, 0.0, 3.9, 3.4, 3.0]}, {"step": "Al(CH3)3* → Al(CH3)2* + CH3*", "times": "4/3", "rev-vdW-DF2": [-0.13, 0.0, 13.0, 13.1, 13.1], "r²SCAN+rVV10": [-0.29, 0.0, 13.0, 13.1, 13.1], "optB88-vdW": [-0.01, 0.03, 12.8, 12.8, 12.8], "RPBE": [-0.05, 0.02, 12.9, 12.9, 12.9], "bonds_at_the_saddle": "Al–C 3.10 Å", "log10_prefactor": 13.1}, {"step": "Al(CH3)2* → Al(CH3)* + CH3*", "times": "4/3", "rev-vdW-DF2": [-0.3, 10.3, 10.7, 11.0], "r²SCAN+rVV10": [-0.35, 0.29, 9.8, 10.3, 10.7], "optB88-vdW": [0.2, 10.8, 11.2, 11.4], "RPBE": [-0.24, 10.3, 10.7, 11.0], "bonds_at_the_saddle": "Al–C 2.70 Å", "log10_prefactor": 12.9}, {"step": "Al(CH3)* → Al* + CH3*", "times": "4/3", "rev-vdW-DF2": [0.88, 1.46, -3.0, -0.4, 1.5], "r²SCAN+rVV10": [0.9, 1.58, -4.3, -1.4, 0.6], "optB88-vdW": [0.97, 1.47, -3.1, -0.4, 1.4], "RPBE": [1.29, 1.79, -6.5, -3.2, -0.9], "bonds_at_the_saddle": "Al–C 2.71 Å", "log10_prefactor": 12.5}, {"step": "CH3* → CH2* + H*", "times": "4/3", "rev-vdW-DF2": [0.26, 0.64, 7.1, 8.1, 8.9], "r²SCAN+rVV10": [0.29, 0.7, 6.5, 7.6, 8.4], "optB88-vdW": [0.32, 0.71, 6.4, 7.5, 8.4], "RPBE": [0.34, 0.7, 6.5, 7.7, 8.5], "bonds_at_the_saddle": "C–H 1.73 Å", "log10_prefactor": 13.8}, {"step": "CH2* → CH* + H*", "times": "4/3", "rev-vdW-DF2": [-0.01, 0.64, 7.3, 8.3, 9.0], "r²SCAN+rVV10": [-0.1, 0.7, 6.7, 7.8, 8.6], "optB88-vdW": [-0.03, 0.65, 7.2, 8.2, 9.0], "RPBE": [0.1, 0.74, 6.2, 7.5, 8.3], "bonds_at_the_saddle": "C–H 1.68 Å", "log10_prefactor": 13.9}, {"step": "CH3* + H* → CH4*", "times": "8/3", "rev-vdW-DF2": [-0.16, 0.65, 6.6, 7.9, 8.8], "r²SCAN+rVV10": [0.01, 0.78, 5.1, 6.7, 7.8], "optB88-vdW": [-0.31, 0.62, 6.9, 8.2, 9.1], "RPBE": [-0.58, 0.51, 8.0, 9.1, 9.8], "bonds_at_the_saddle": "C–H 1.60 Å", "log10_prefactor": 13.6}, {"step": "CH4* → CH4(g)", "times": "8/3", "rev-vdW-DF2": [0.12, 0.12, 11.4, 11.4, 11.4], "r²SCAN+rVV10": [0.15, 0.15, 11.1, 11.2, 11.2], "optB88-vdW": [0.16, 0.16, 11.0, 11.1, 11.1], "RPBE": [-0.07, 0.0, 13.0, 13.1, 12.8], "log10_prefactor": 12.5}, {"step": "Rh(s) + Al* → RhAl(s)", "times": "4/3", "reaction_energy_eV": {"rev-vdW-DF2": -1.54, "r²SCAN+rVV10": -1.76, "optB88-vdW": -1.51, "RPBE": -1.76}}, {"step": "2 CH* → C2H2*", "times": "2/3", "rev-vdW-DF2": [-1.41, 0.62, 6.2, 7.4, 8.2], "r²SCAN+rVV10": [-1.43, 0.71, 5.2, 6.5, 7.5], "optB88-vdW": [-1.29, 0.72, 5.1, 6.4, 7.4], "RPBE": [-1.54, 0.56, 6.8, 7.9, 8.6], "bonds_at_the_saddle": "C–C 2.29 Å", "log10_prefactor": 12.8}, {"step": "C2H2* → C2H2(g)", "times": "2/3", "rev-vdW-DF2": [2.38, 2.38, -7.7, -3.4, -0.4], "r²SCAN+rVV10": [2.67, 2.67, -10.8, -6.0, -2.6], "optB88-vdW": [2.25, 2.25, -6.3, -2.3, 0.6], "RPBE": [1.7, 1.7, -0.5, 2.5, 4.7], "log10_prefactor": 17.5}]}]}, "competing_reactions": {"fastest_steps_of_each_reactant_and_ligand": {"RhCl(PF3)2*": [{"step": "RhCl(PF3)2* + Al(CH3)2* → Rh(PF3)2* + Al(CH3)2Cl*", "note": "Its top isn't a converged saddle, but is held where a learned potential's was.", "rev-vdW-DF2": [-0.94, 0.0, 13.0, 13.1, 13.1], "r²SCAN+rVV10": [-0.9, 0.0, 13.0, 13.1, 13.1], "optB88-vdW": [-1.0, 0.0, 13.0, 13.1, 13.1], "RPBE": [-0.97, 0.0, 13.0, 13.1, 13.1], "log10_prefactor": 13.1}, {"step": "RhCl(PF3)2* → Rh(PF3)2* + Cl*", "values": "as above"}, {"step": "RhCl(PF3)2* + Al* → Rh(PF3)2* + AlCl*", "rev-vdW-DF2": [-1.63, 0.16, 11.2, 11.4, 11.7], "r²SCAN+rVV10": [-1.73, 0.24, 10.3, 10.7, 11.0], "optB88-vdW": [-1.67, 0.15, 11.3, 11.5, 11.7], "RPBE": [-2.01, 0.24, 10.3, 10.7, 11.0], "bonds_at_the_saddle": "Rh–Cl 2.57 Å, Cl–Al 3.17 Å", "log10_prefactor": 12.8}, {"step": "RhCl(PF3)2* → RhCl(PF3)2(g)", "rev-vdW-DF2": [3.07, 3.07, -14.4, -8.8, -5.0], "r²SCAN+rVV10": [3.34, 3.34, -17.2, -11.2, -7.0], "optB88-vdW": [3.14, 3.14, -15.1, -9.4, -5.5], "RPBE": [1.56, 1.56, 1.8, 4.5, 6.4], "log10_prefactor": 18.2}], "Al(CH3)3*": [{"step": "Al(CH3)3* → Al(CH3)2* + CH3*", "values": "as above"}, {"step": "RhCl(PF3)2* + Al(CH3)3* → Rh(PF3)2* + Al(CH3)3Cl*", "note": "Its top isn't a converged saddle, but is held where a learned potential's was.", "rev-vdW-DF2": [-0.35, 0.13, 9.7, 10.0, 10.2], "r²SCAN+rVV10": [-0.42, 0.03, 10.8, 10.9, 10.9], "optB88-vdW": [-0.36, 0.18, 9.1, 9.5, 9.7], "RPBE": [-0.29, 0.44, 6.4, 7.2, 7.8], "log10_prefactor": 11.1}, {"step": "Al(CH3)3* → Al(CH3)3(g)", "rev-vdW-DF2": [1.47, 1.47, 2.9, 5.4, 7.2], "r²SCAN+rVV10": [1.67, 1.67, 0.7, 3.7, 5.7], "optB88-vdW": [1.43, 1.43, 3.3, 5.8, 7.5], "RPBE": [0.42, 0.42, 13.0, 13.1, 13.1], "log10_prefactor": 18.3}], "H2*": [{"step": "H2* → 2 H*", "rev-vdW-DF2": [-0.47, 0.01, 13.0, 13.1, 13.1], "r²SCAN+rVV10": [-0.49, 0.0, 13.0, 13.1, 13.1], "optB88-vdW": [-0.45, 0.03, 13.0, 13.1, 13.1], "RPBE": [-0.43, 0.02, 13.0, 13.1, 13.1], "bonds_at_the_saddle": "H–H 1.18 Å", "log10_prefactor": 13.2}, {"step": "H2* → H2(g)", "rev-vdW-DF2": [0.52, 0.52, 9.4, 10.3, 10.9], "r²SCAN+rVV10": [0.71, 0.71, 7.3, 8.5, 9.4], "optB88-vdW": [0.41, 0.41, 10.5, 11.2, 11.6], "RPBE": [0.3, 0.3, 11.7, 12.1, 12.5], "log10_prefactor": 14.8}, {"step": "H2* + Cl* → HCl* + H*", "rev-vdW-DF2": [1.04, -0.2, 2.1, 3.8], "r²SCAN+rVV10": [1.28, 1.51, -2.3, 0.4, 2.3], "optB88-vdW": [1.0, 1.3, 0.0, 2.3, 3.9], "RPBE": [0.75, 1.22, 0.8, 3.0, 4.5], "bonds_at_the_saddle": "H–H 1.25 Å, H–Cl 1.46 Å", "log10_prefactor": 13.7}], "PF3*": [{"step": "PF3* → PF2* + F*", "rev-vdW-DF2": [-0.2, 0.94, 3.8, 5.5, 6.7], "r²SCAN+rVV10": [-0.13, 1.13, 1.7, 3.8, 5.2], "optB88-vdW": [-0.23, 0.86, 4.6, 6.1, 7.2], "RPBE": [-0.15, 1.02, 2.8, 4.7, 6.0], "bonds_at_the_saddle": "P–F 2.62 Å", "log10_prefactor": 13.7}, {"step": "PF3* → PF3(g)", "values": "as above"}], "CH3*": [{"step": "CH3* → CH2* + H*", "values": "as above"}, {"step": "CH3* → CH3(g)", "rev-vdW-DF2": [1.93, 1.93, -3.2, 0.2, 2.5], "r²SCAN+rVV10": [1.9, 1.9, -2.9, 0.4, 2.7], "optB88-vdW": [1.83, 1.83, -2.2, 1.0, 3.3], "RPBE": [1.36, 1.36, 2.9, 5.2, 6.8], "log10_prefactor": 17.1}]}, "the_precursor_alone": {"about": "One dose and purge of the precursor on the clean face at 400 °C, in rev-vdW-DF2's simulation.", "gases_given_off_less_taken_up_per_nm2": {"PF3(g)": 60, "RhCl(PF3)2(g)": -26, "AlCl3(g)": 7.3, "[RhCl(PF3)2]2(g)": -1.9, "AlF3(g)": 0.16, "Cl2(g)": 0.085}, "left_on_each_nm2": {"Cl*": 7.8, "Rh*": 0.53, "P*": 0.16}, "one_of_its_routes": "RhCl(PF3)2(g) → Rh(s) + 2 PF3(g) + Cl*", "steps": [{"step": "RhCl(PF3)2(g) → RhCl(PF3)2*", "rev-vdW-DF2": [-3.07, 0.0, -0.9, 1.1, 2.5], "r²SCAN+rVV10": [-3.34, 0.0, -2.0, 0.2, 1.8], "optB88-vdW": [-3.14, 0.0, -1.2, 0.9, 2.3], "RPBE": [-1.56, 0.0, 2.7, 3.6, 3.6]}, {"step": "RhCl(PF3)2* → Rh(PF3)2* + Cl*", "values": "as above"}, {"step": "Rh(PF3)2* → Rh(PF3)* + PF3*", "values": "as above"}, {"step": "Rh(PF3)* + Cl* → RhCl(PF3)*", "values": "as above"}, {"step": "RhCl(PF3)* → RhCl* + PF3*", "values": "as above"}, {"step": "PF3* → PF3(g)", "times": "2", "values": "as above"}, {"step": "RhCl* → Rh* + Cl*", "values": "as above"}, {"step": "Rh* → Rh(s)", "values": "as above"}]}, "by_thermodynamics": {"about": "Each reactant's most favourable overall reaction by itself or with the film, whatever its rate, among the calculated solids and this network's gases, by rev-vdW-DF2's free energy at 300 °C.", "[RhCl(PF3)2]2": {"reaction": "14/3 RhAl(s) + [RhCl(PF3)2]2(g) → 2/3 AlCl3(s) + 4 AlF3(s) + 28/9 Rh2P(s) + 4/9 RhP2(s)", "electronic energy, and free energy at 200, 300 and 400 °C with each gas at 1 bar, in eV": {"rev-vdW-DF2": [-19.89, -18.09, -17.72, -17.35], "r²SCAN+rVV10": [-21.54, -19.75, -19.38, -19.0], "optB88-vdW": [-21.25, -19.45, -19.08, -18.71], "RPBE": [-14.95, -13.16, -12.78, -12.41]}, "agreement": "The functionals agree on the sign at 300 °C, where they differ by up to 6.60 eV, or 38% of its mean size."}, "Al(CH3)3": {"reaction": "Al(CH3)3(g) → 1/4 Al4C3(s) + 9/4 CH4(g)", "electronic energy, and free energy at 200, 300 and 400 °C with each gas at 1 bar, in eV": {"rev-vdW-DF2": [-1.58, -1.92, -1.98, -2.05], "r²SCAN+rVV10": [-1.71, -2.04, -2.11, -2.17], "optB88-vdW": [-1.54, -1.87, -1.94, -2.01], "RPBE": [-1.28, -1.62, -1.69, -1.75]}, "agreement": "The functionals agree on the sign at 300 °C, where they differ by up to 0.42 eV, or 22% of its mean size."}, "H2": "none"}, "decomposition_in_the_gas": {"method": "Single points in Gaussian bases in our DFT code, on PBE0-D3(BJ) structures, for the single steps that a search with the learned potential OrbMol-v2 found likeliest. Saddles have transition-state theory's rates, and bonds that break without one a ceiling, from rejoining at every collision. The rates are for 10 Pa of the vapour in 100 Pa of N2, and are forward ones alone, so less is lost where the products rejoin. Surfaces, chains and routes of several steps aren't counted, and can be far faster. Against 5 measured rates of silanes' and aluminium alkyls' eliminations at high pressure, the rates were off by a mean factor of 18.1 in ωB97M-V, 19.8 in PBE0-D3(BJ) and 86.0 in r²SCAN-D4. As free-energy barriers, in ωB97M-V, 8 differences between them of over 0.2 eV (0.68 on average) were 29% off, and 100% had the right sign. So ωB97M-V missed our pass mark (tenfold, with differences under 50% off and 85% right in sign). No transition metal's rate was checked, nor the slowing at low pressure. These rates aren't in the simulation.", "[RhCl(PF3)2]2": {"fastest_at_400_°C": "Rh2Cl2(PF3)4 → Rh2Cl2(PF3)3 + PF3", "log10 of a ceiling on the calculated channels' forward rate per second at 200, 300 and 400 °C": {"ωB97M-V": [-3.0, 1.0, 3.8], "PBE0-D3(BJ)": [-5.1, -0.7, 2.4], "r²SCAN-D4": [-7.0, -2.3, 1.1], "ωB97M(2)": [-5.8, -1.3, 1.9]}, "notes_on_the_results": {"doubts": ["The splitting of Rh2Cl2(PF3)4 isn't counted as decomposition. In ωB97M-V, under 0.1% of the formula units in 10 Pa are single RhCl(PF3)2 at 100 °C, and 0.626% at 400 °C. The total lacks their reactions with each other, and the oligomers' own channels, but for a neutral ligand's loss."]}}, "Al(CH3)3": {"fastest_at_400_°C": "Al(CH3)3 → Al(CH3)2 + CH3", "log10 of a ceiling on the calculated channels' forward rate per second at 200, 300 and 400 °C": {"ωB97M-V": [-21.6, -14.8, -9.9], "PBE0-D3(BJ)": [-18.9, -12.6, -8.1], "r²SCAN-D4": [-17.6, -11.4, -7.1], "ωB97M(2)": [-21.1, -14.3, -9.6], "CCSD(T)": [-20.3, -13.7, -9.0]}}, "H2": {"fastest_at_400_°C": "H2 → 2 H", "log10 of a ceiling on the calculated channels' forward rate per second at 200, 300 and 400 °C": {"ωB97M-V": [-39.8, -31.6, -25.8], "PBE0-D3(BJ)": [-38.0, -30.1, -24.5], "r²SCAN-D4": [-39.4, -31.3, -25.6], "ωB97M(2)": [-39.8, -31.6, -25.8], "CCSD(T)": [-40.2, -31.9, -26.1]}}}}, "simulated_growth": {"about": "Simulated every 25 °C. Growth is the metal's atoms a nm² in the last cycle, and counts from 0.15. It's unlimited, as in chemical vapour deposition, if it's over 30 or if a dose of the precursor by itself still deposits over a quarter as much after 200 to 1,900 s of it, on the shared steps, which lack any traps or routes that this cycle's add. That deposit may then still be changing, by tenfold or more. What one reactant deposits otherwise is named at about that share, and etching is a net loss of the metal. Such rates assume an endless supply of gas. Self-limited growth needn't be saturated, since the cycle may clear the residues that stop a reactant by itself. A window is where growth is self-limited, the metal's share of the deposit is within 9 at.% of the film's, the precursor doesn't go on depositing with its residues, and no foreign solid is named. One is named only if it's favoured at the end of every dose (in unlimited growth, of the precursor's), among the elements and the incomplete set of compounds, nearly all binary, that were calculated. The face also has to hold over one atom a nm² of each of its foreign elements, even if only in whole ligands, so a solid may be favoured within a window too. Of several, the one that gains most for each of its atoms is named, though another may be more stable. Where the cycles swing, and no solid passes that test in all of them, one that passes it in over half of them is named. Wherever growth passed those tests as self-limited, up to five cycles were also run with the precursor's dose 100 times as long, and likewise with that of any co-reactant with Al or Zn. The precursor's part of a deposit is its metal, and that co-reactant's is all the rest. Unless that part was then under 4.5 atoms a nm², or under 7.5 times the usual growth, whole runs followed with the dose 10 and 100 times as long, and one that swings gives its mean. A rise from one length to the next is steep if each usual dose's length adds over 0.15 atoms a nm², and over a quarter of the usual growth. Growth doesn't count as self-limited where that part passes 45 atoms a nm² (80 for the precursor on a metal, with a co-reactant of Si or B, or with one of Al or Zn where the precursor alone deposits under 0.15) with or after a steep rise, even if it then levels off. Where the hundredfold dose gave under 45, but over 13.5 and over 22.5 times the usual growth, a dose 1,000 times as long was run too, which counts only if its own rise is steep. All those runs start from the clean face, which a longer dose can poison sooner, so a rise can be missed. The amounts are given up to 400 °C, and not for the further runs. All four functionals put every checked deposition from a halide, a carbonyl or RuO4 too far uphill, by about half of its enthalpy's mean size, so a lack of growth, or etching, may be false even where they agree.", "doubt": "Any metal from the precursor by itself grows at this compound face's rates, though it would soon cover the face, so such growth may be false. AlF3 leaves as fast as its vapour pressure in the model allows at 500 to 575 °C in r²SCAN+rVV10; 425 to 450 °C in optB88-vdW. That rate is an upper bound, and the pressure can be several powers of ten off, so any etching, onset or end of growth there is unsure. Growth counts as self-limited at 350 °C in r²SCAN+rVV10, but may not be saturated, since at up to 100 K less the deposit rises steeply with a longer dose. At 50, 200 and 275 to 300 °C in rev-vdW-DF2; 225 to 325 °C in r²SCAN+rVV10; 325 °C in RPBE the cycles don't settle, but swing, and their mean is given. Such swings need the model's uniform layer, and may not be real. In rev-vdW-DF2 at 325 to 400 °C a dose converts or removes nearly all of the main solid in the one layer within reach, so with a deeper reach it might go on.", "rev-vdW-DF2": {"outcomes": {"50 to 75 °C": "self-limited growth, off the film's composition, with solid Rh2P favoured", "100 to 150 °C": "self-limited growth, off the film's composition", "175 °C": "self-limited growth, off the film's composition, with solid Rh2P favoured", "225 to 250 °C": "self-limited growth, off the film's composition, with solid Rh2P favoured", "275 to 300 °C": "growth; the deposit rises steeply with a longer dose of Al(CH3)3, to several layers", "325 to 350 °C": "unlimited growth, with solid Rh2P favoured; a dose converts or removes nearly all of the main solid within reach, so the amounts may depend on that assumed depth", "375 to 400 °C": "unlimited growth, off the film's composition, with solid Rh2P favoured; a dose converts or removes nearly all of the main solid within reach, so the amounts may depend on that assumed depth", "425 to 475 °C": "unlimited growth, off the film's composition, with solid Rh2P favoured; a dose converts or removes nearly all of the main solid within reach, so the amounts may depend on that assumed depth; the co-reactant by itself, from the clean face, goes on depositing its own metal", "500 °C": "unlimited growth, off the film's composition, with solid Rh2P favoured; a dose converts or removes nearly all of the main solid within reach, so the amounts may depend on that assumed depth", "525 to 600 °C": "unlimited growth, with solid Rh2P favoured; a dose converts or removes nearly all of the main solid within reach, so the amounts may depend on that assumed depth", "625 to 650 °C": "unlimited growth, with solid Rh2P favoured"}, "°C": [100, 150, 200, 250, 300, 350, 400], "Rh in a cycle": [23, 24, 9.2, 8.9, 23, 73, 75], "Al in a cycle": [0.082, 0.27, 8.4, 5.4, 22, 91, 170], "Rh from the precursor alone": [0, 0, 0, 0, 0, 0.025, 0.21], "atoms from Al(CH3)3 alone, in one dose after a long exposure of the clean face": [0, 0, 0.025, 0.086, 0.56, 3.0, 13], "atoms a nm² in a cycle with longer doses of [RhCl(PF3)2]2": {"50 °C": {"times as long": [1, 10, 100], "Rh": [0.3, 0.85, 6.2], "Al": [0.0094, 0.011, 0]}, "75 °C": {"times as long": [1, 10, 100], "Rh": [1.4, 16, 24], "Al": [0.027, 0, 0.29]}}, "atoms a nm² in a cycle with longer doses of Al(CH3)3": {"250 °C": {"times as long": [1, 10, 100], "Rh": [8.9, 16, 32], "Al": [5.4, 16, 84]}, "275 °C": {"times as long": [1, 10, 100], "Rh": [10, 29, 34], "Al": [9.3, 40, 110]}, "300 °C": {"times as long": [1, 10, 100], "Rh": [23, 39, 43], "Al": [22, 85, 190]}}, "still_changing_in_the_last_cycle": "225 °C", "where_the_layer_swings_from_cycle_to_cycle_so_that_the_last_ones'_mean_is_given": "50, 200, 275 to 300 and 500 °C"}, "r²SCAN+rVV10": {"outcomes": {"50 °C": "no growth of RhAl, with solid Rh2P favoured", "75 to 125 °C": "self-limited growth, off the film's composition, with solid Rh2P favoured", "150 to 200 °C": "self-limited growth, off the film's composition", "225 to 300 °C": "self-limited growth", "325 °C": "growth; the deposit rises steeply with a longer dose of Al(CH3)3, to several layers", "375 °C": "unlimited growth, with solid Rh2P favoured", "400 to 425 °C": "unlimited growth, off the film's composition, with solid Rh2P favoured; a dose converts or removes nearly all of the main solid within reach, so the amounts may depend on that assumed depth", "450 to 550 °C": "unlimited growth, off the film's composition, with solid Rh2P favoured; a dose converts or removes nearly all of the main solid within reach, so the amounts may depend on that assumed depth; the co-reactant by itself, from the clean face, goes on depositing its own metal", "575 to 650 °C": "unlimited growth, off the film's composition, with solid Rh2P favoured; a dose converts or removes nearly all of the main solid within reach, so the amounts may depend on that assumed depth"}, "°C": [100, 150, 200, 250, 300, 350, 400], "Rh in a cycle": [0.63, 24, 23, 20, 9.2, 26, 54], "Al in a cycle": [0.097, 0.069, 1.2, 20, 7.8, 26, 86], "Rh from the precursor alone": [0, 0, 0, 0.03, 0, 0, 0.011], "atoms from Al(CH3)3 alone, in one dose after a long exposure of the clean face": [0, 0, 0, 0.025, 0.18, 1.3, 5.9], "atoms a nm² in a cycle with longer doses of [RhCl(PF3)2]2": {"100 °C": {"times as long": [1, 10, 100, 1000], "Rh": [0.63, 2.3, 20, 24], "Al": [0.097, 0.29, 0.45, 0.31]}, "125 °C": {"times as long": [1, 10, 100], "Rh": [3.1, 22, 24], "Al": [0.32, 0.17, 0.13]}}, "atoms a nm² in a cycle with longer doses of Al(CH3)3": {"275 °C": {"times as long": [1, 10, 100], "Rh": [7.9, 12, 29], "Al": [7.2, 11, 53]}, "300 °C": {"times as long": [1, 10, 100], "Rh": [9.2, 24, 34], "Al": [7.8, 25, 93]}, "325 °C": {"times as long": [1, 10, 100], "Rh": [13, 29, 34], "Al": [12, 55, 110]}}, "still_changing_in_the_last_cycle": "75 to 100 °C", "where_the_layer_swings_from_cycle_to_cycle_so_that_the_last_ones'_mean_is_given": "225 to 325 °C", "at_50_°C_where_the_cycles_give_no_growth": {"left_on_each_nm2": {"H*": 6.3, "Al(CH3)*": 2.3, "AlH(CH3)*": 1.9, "Rh(PF3)2*": 1.8}, "most_limiting_step": "None was confirmed. Making AlCl* → Al* + Cl* ten times faster both ways raises the growth a few cycles later from 0.015 to 0.028, the most of 1 tried that pile up no residue, but that gain fades. Over the last 20 of 200 more cycles the mean growth is 0.012 with that haste, and 0.02 without. No other step was followed so long."}}, "optB88-vdW": {"outcomes": {"50 °C": "no growth of RhAl, with solid Rh2P favoured", "75 to 100 °C": "self-limited growth, off the film's composition, with solid Rh2P favoured", "125 to 150 °C": "self-limited growth, off the film's composition", "175 to 250 °C": "self-limited growth, off the film's composition, with solid Rh2P favoured", "275 °C": "self-limited growth, with solid Rh2P favoured", "300 °C": "self-limited growth, with solid Rh2P favoured; a dose converts or removes nearly all of the main solid within reach, so the amounts may depend on that assumed depth", "325 to 625 °C": "unlimited growth, with solid Rh2P favoured; a dose converts or removes nearly all of the main solid within reach, so the amounts may depend on that assumed depth", "650 °C": "unlimited growth, with solid Rh2P favoured"}, "°C": [100, 150, 200, 250, 300, 350, 400], "Rh in a cycle": [1.5, 23, 16, 8.9, 24, 51, 54], "Al in a cycle": [0.06, 0.24, 1.1, 4.7, 21, 51, 55], "Rh from the precursor alone": [0, 0, 0, 0, 0, 0.032, 0.26], "atoms from Al(CH3)3 alone, in one dose after a long exposure of the clean face": [0, 0, 0, 0.011, 0.062, 0.027, 0.011], "atoms a nm² in a cycle with longer doses of [RhCl(PF3)2]2": {"75 °C": {"times as long": [1, 10, 100], "Rh": [1.2, 1.4, 24], "Al": [0, 0, 0.08]}, "100 °C": {"times as long": [1, 10, 100], "Rh": [1.5, 24, 24], "Al": [0.06, 0.065, 0.066]}}, "at_50_°C_where_the_cycles_give_no_growth": {"left_on_each_nm2": {"Al(CH3)*": 6.0, "Rh(PF3)*": 3.3, "P*": 0.13, "H*": 0.11}}}, "RPBE": {"outcomes": {"50 to 75 °C": "no growth of RhAl, with solid Rh2P favoured", "100 to 125 °C": "self-limited growth, off the film's composition, with solid Rh2P favoured", "150 to 275 °C": "self-limited growth, off the film's composition", "375 °C": "unlimited growth", "400 to 575 °C": "unlimited growth; a dose converts or removes nearly all of the main solid within reach, so the amounts may depend on that assumed depth", "600 to 625 °C": "unlimited growth, off the film's composition; a dose converts or removes nearly all of the main solid within reach, so the amounts may depend on that assumed depth", "650 °C": "unlimited growth, off the film's composition"}, "°C": [100, 150, 200, 250, 300, 350, 400], "Rh in a cycle": [0.69, 5.9, 18, 18, 8.4, 23, 49], "Al in a cycle": [0, 0.0063, 0, 0.0068, 6.1, 23, 50], "Rh from the precursor alone": [0, 0, 0, 0.022, 0.0078, 0.041, 0.18], "atoms a nm² in a cycle with longer doses of [RhCl(PF3)2]2": {"100 °C": {"times as long": [1, 10, 100, 1000], "Rh": [0.69, 1.1, 18, 18]}}, "where_the_layer_swings_from_cycle_to_cycle_so_that_the_last_ones'_mean_is_given": "325 and 525 to 550 °C", "at_75_°C_where_the_cycles_give_no_growth": {"left_on_each_nm2": {"Al(CH3)*": 4.4, "Rh(PF3)*": 3.4, "Rh*": 0.17}, "most_limiting_step": "Rh(PF3)* → Rh* + PF3*, in the dose and purge of Al(CH3)3. Its barrier on the bare face is 1.08 eV. Made ten times faster both ways, it raises the growth a few cycles later from 0.065 to 0.6, the most of 20 tried that pile up no residue. Over the last 20 of 200 more cycles the mean growth is 0.59 with that haste, and 0.065 without. It makes a bare adatom, which real growth may not need."}}, "rev-vdW-DF2, if a metal atom can join or leave the film with one halogen, as at a kink": {"50 to 75 °C": "self-limited growth, off the film's composition, with solid Rh2P favoured", "100 to 150 °C": "self-limited growth, off the film's composition", "175 °C": "self-limited growth, off the film's composition, with solid Rh2P favoured", "225 to 250 °C": "self-limited growth, off the film's composition, with solid Rh2P favoured", "275 to 300 °C": "growth; the deposit rises steeply with a longer dose of Al(CH3)3, to several layers", "325 to 350 °C": "unlimited growth, with solid Rh2P favoured; a dose converts or removes nearly all of the main solid within reach, so the amounts may depend on that assumed depth", "375 to 400 °C": "unlimited growth, off the film's composition, with solid Rh2P favoured; a dose converts or removes nearly all of the main solid within reach, so the amounts may depend on that assumed depth", "425 to 475 °C": "unlimited growth, off the film's composition, with solid Rh2P favoured; a dose converts or removes nearly all of the main solid within reach, so the amounts may depend on that assumed depth; the co-reactant by itself, from the clean face, goes on depositing its own metal", "500 °C": "unlimited growth, off the film's composition, with solid Rh2P favoured; a dose converts or removes nearly all of the main solid within reach, so the amounts may depend on that assumed depth", "525 to 600 °C": "unlimited growth, with solid Rh2P favoured; a dose converts or removes nearly all of the main solid within reach, so the amounts may depend on that assumed depth", "625 to 650 °C": "unlimited growth, with solid Rh2P favoured"}}, "one_simulated_cycle": {"about": "The mean of the last 28 of the 100 cycles, which swing, of rev-vdW-DF2's simulation at 275 °C, on each nm². Only the largest amounts are given.", "doses": [{"dose": "[RhCl(PF3)2]2", "gases_given_off_less_taken_up": {"PF3(g)": 21, "[RhCl(PF3)2]2(g)": -3.5, "RhCl(PF3)2(g)": -3.4, "AlCl3(g)": 2.9, "CH4(g)": 0.39, "H2(g)": 0.23, "C2H2(g)": 0.18}, "left_after_its_purge": {"P*": 7.3, "AlCl3*": 0.39, "Cl*": 0.38, "Rh*": 0.2, "C2*": 0.1, "AlCl2*": 0.071}, "change_in_solids": {"Rh(s)": 12, "RhAl(s)": -1.9}}, {"dose": "Al(CH3)3", "gases_given_off_less_taken_up": {"H2(g)": 24, "Al(CH3)3(g)": -14, "C2H2(g)": 12, "CH4(g)": 7.7, "Al(CH3)2Cl(g)": 1.7, "C2H4(g)": 0.64, "Al(CH3)2F(g)": 0.019}, "left_after_its_purge": {"P*": 7.3, "Al(CH3)*": 3.4, "C2*": 1.4, "Rh*": 0.15}, "change_in_solids": {"RhAl(s)": 9.2, "Rh(s)": -9.2}}, {"dose": "H2", "gases_given_off_less_taken_up": {"H2(g)": -3.5, "CH4(g)": 2.4, "C2H4(g)": 1.1, "C2H2(g)": 0.32}, "left_after_its_purge": {"P*": 7.3, "Al(CH3)*": 0.85, "Al*": 0.55, "Rh*": 0.095, "C2*": 0.089}, "change_in_solids": {"RhAl(s)": 2.0, "Rh(s)": -2.0}}]}, "simulated_window_up_to_400_°C": {"rev-vdW-DF2": "200 °C", "r²SCAN+rVV10": "225 to 300 and 350 °C", "optB88-vdW": "none", "RPBE": "300 to 350 °C", "agreement": "The functionals disagree on whether there is one.", "rev-vdW-DF2, if every adsorbate crowds every other": "400 °C", "rev-vdW-DF2, if a metal atom can join or leave the film with one halogen, as at a kink": "200 °C", "solids_within_a_cycle": "At 275 °C, in most or all of the last cycles, rev-vdW-DF2 favours solid Rh2P after [RhCl(PF3)2]2, by 0.67 eV an atom; and C after Al(CH3)3, by 1.50 eV an atom. The model keeps such atoms on top, for another dose to remove, so a real film may be less pure, or that solid.", "self-limited growth, without the window's other conditions": {"rev-vdW-DF2": "50 to 250 °C", "r²SCAN+rVV10": "75 to 300 and 350 °C", "optB88-vdW": "75 to 300 °C", "RPBE": "100 to 350 °C"}}}